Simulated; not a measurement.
{"formula": "Cr9Ru4", "space_group": "R-3m", "property": "plasma frequency and Fermi velocity", "method": {"name": "r²SCAN", "program": "The DFT code and BoltzTraP2 26.3.1", "known_error": "In our tests on 28 metals, its plasma frequencies missed the measured ones by 13% in the median and were mostly too high, most of all in the magnets Fe and FeSn, at 1.7 and 2.6 times the measured."}, "notes": ["BoltzTraP2 interpolated the bands from 7402 irreducible k-points. The sums over the Fermi surface are at 300 K, without spin–orbit coupling, averaged over magnetic domains. The plasma frequency is Drude's, unscreened. All electrons are taken to have one mean free path λ, which isn't calculated. Correlations that make electrons heavier are left out.", "These are the figures of the magnetic order that is given, and can change much with that order.", "The remaining notes are on the crystal's structure and ground state.", "r²SCAN puts the magnetic metals Cr, Fe and Co too low in energy beside many of their compounds, so one that has been made can seem unstable, most of all where that element is among its competing phases.", "r²SCAN can give a metal moments that are too large, or that the real one lacks, and can choose the wrong order."], "caution": "The crystal's structure or ground state is in some doubt; see the notes after the results.", "values": {"plasma_frequency_eV": 2.15, "rms_fermi_velocity_1e5_m_per_s": 1.44, "resistivity_times_mean_free_path_1e-16_ohm_m2": 17.5, "lowest_plasma_frequency_eV": 1.75, "highest_plasma_frequency_eV": 2.32, "resistivity_times_mean_free_path_along_best_axis_1e-16_ohm_m2": 15.2, "resistivity_times_mean_free_path_along_worst_axis_1e-16_ohm_m2": 25.0}, "structure": {"cell": {"a": 4.662, "c": 25.582}, "sites": [["Cr", "3a", 0, 0, 0], ["Cr", "6c", 0, 0, 0.4572], ["Cr", "18h", 0.1656, 0.8344, 0.7425], ["Ru", "6c", 0, 0, 0.1676], ["Ru", "6c", 0, 0, 0.3518]], "relaxed_in": "r²SCAN", "starting_structure": "a calculated one from the Open Quantum Materials Database"}, "ground_state": {"method": "r²SCAN", "program": "dft", "energy_above_hull_meV_per_atom": 278, "magnetic_order": "antiferromagnetic"}, "notes_on_the_results": {"notes": ["The plasma frequency is 2.32 eV in the ab plane and 1.75 along c, with a root mean square of 2.15. On their own k-mesh, these sums have 1.05 states per eV and atom at the Fermi level.", "The resistivity times λ is 15.2 × 10⁻¹⁶ Ω m² in the ab plane and 25.0 along c, with a harmonic mean of 17.5.", "The remaining notes are on the crystal's structure and ground state.", "In its magnetic order, a distortion shifts atoms by up to 0.02 Å, which is averaged out in the structure that is given."]}, "run_times": {"this_property": ["r²SCAN single point with band energies, 30 runs (13 atoms, 578 k-points, spin-polarised): from 44 s (bands at 141 k-points) to 5.5 min (bands at 320 k-points) on 16 vCPUs, summing to 69 min.", "BoltzTraP2, band interpolation and Boltzmann transport, 4 runs (13 atoms, 18 bands): from 8 s (141 irreducible k-points) to 47 s (2,647 irreducible k-points) on 4 vCPUs (AMD EPYC), summing to 73 s.", "BoltzTraP2, band interpolation and Boltzmann transport (13 atoms, 18 bands, 7,402 irreducible k-points): 2.3 min on 32 vCPUs (Intel Xeon).", "Together these used 20 vCPU-hours."]}}